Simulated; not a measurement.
{"formula": "CoGa2O4", "space_group": "Imma", "property": "the band gap in LAK, TASK, mTASK or HLE17, semilocal stand-ins for a hybrid", "method": {"name": "a meta-GGA made for gaps, starting from the crystal as relaxed in r²SCAN+U (U = 2.3 eV on Co)", "program": "VASP 6.6.1", "settings": {"functional": "HLE17"}, "run_in": "HLE17", "in_general": "Each meta-GGA is self-consistent on the ground state's structure and magnetic order, without spin–orbit coupling. Against measured gaps, our mean signed errors for s–p semiconductors and for insulators over 4.5 eV were: TASK +0.1 and −0.5 eV, mTASK +0.4 and +0.5, LAK −0.2 and −2.4, HLE17 −0.3 and −1.7, and r²SCAN −0.6 and −2.5. All were low for oxides with empty d shells, and TASK averaged −0.7 in oxides and fluorides. VASP gives the levels, and our own scripts find the band edges. Any check in GPAW calls Libxc through a wrapper of our own for LAK and HLE17, and makes some of its PAW files afresh.", "caveats": ["HLE17's authors scaled its exchange and correlation empirically, partly to match semiconductors' measured band gaps, and this crystal may have been among those used.", "The real crystal is a cubic spinel with somewhat over half its Co on octahedral sites, mixed with Ga, and the rest on tetrahedral ones. This is an ordered model with all of it on octahedral sites, in Imma, whose a and b axes lie at 45° to the cube's."]}, "structure": {"cell": {"a": 5.794, "b": 5.935, "c": 8.356}, "sites": [["Co", "4c", 0.25, 0.25, 0.25], ["Ga", "4a", 0, 0, 0], ["Ga", "4e", 0, 0.25, 0.6345], ["O", "8h", 0, 0.0043, 0.235], ["O", "8i", 0.2349, 0.25, 0.9978]], "relaxed_in": "r²SCAN+U (U = 2.3 eV on Co)", "starting_structure": "a calculated one from the Alexandria database"}, "values": {"band_gap_in_HLE17_in_eV": 1.66, "excess_of_the_least_direct_gap_over_the_band_gap_in_HLE17_in_eV": 0}, "notes_on_the_results": {"notes": ["Band gap in HLE17, by VASP, on the structure and in the magnetic order that r²SCAN+U gave: 1.66 eV, direct. That is in the zone of the magnetic cell, which is twice as large as the crystal's primitive cell and folds its bands. It has no U, but was started by a run in r²SCAN with one, in the ground state's filling of the d orbitals, and kept that filling.", "Band gap in r²SCAN+U itself, by our DFT code in the ground state: 1.70 eV, direct.", "Moments within atomic spheres in HLE17: Co 2.58 μB (r²SCAN+U has 2.59)."]}, "run_times": {"this_calculation": ["VASP, HLE17 ground state and band-edge search, including its r²SCAN+U start (28 atoms, 36 k-points, spin-polarised): 45 min on 16 vCPUs (AMD EPYC)."]}}